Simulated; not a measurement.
{"formula": "RuTa2(P2O7)3", "space_group": "P2_1/c", "property": "refractive index and optical absorption", "method": {"name": "r²SCAN by independent particles, moved to HSE06's gap, without excitons, local fields, phonons or spin–orbit coupling", "program": "dft"}, "notes": ["The onsets share the error of HSE06's gap. In our tests on 13 compounds of Ru, Rh or Os without moments, to which it gave under 2.3 eV, HSE06's gap was always wider than the measured one, by 0.35 eV on average.", "Coordinates of k are in the reciprocal axes of the conventional cell.", "The remaining notes are on the crystal's structure and ground state.", "With spin–orbit coupling a gap in r²SCAN is usually too narrow, so it needn't be nearer the real one than the gap without."], "caution": "Some of these results are doubtful; see the notes after them.", "structure": {"cell": {"a": 6.553, "b": 7.927, "c": 16.564, "beta": 112.35}, "sites": [["Ru", "2a", 0, 0, 0], ["Ta", "4e", 0.2933, 0.0242, 0.3332], ["P", "4e", 0.1832, 0.6048, 0.3405], ["P", "4e", 0.2067, 0.1158, 0.5191], ["P", "4e", 0.4493, 0.6073, 0.6656], ["O", "2c", 0, 0, 0.5], ["O", "4e", 0.007, 0.5747, 0.2479], ["O", "4e", 0.1505, 0.5013, 0.4085], ["O", "4e", 0.1767, 0.2187, 0.0541], ["O", "4e", 0.2032, 0.7036, 0.8565], ["O", "4e", 0.2343, 0.1186, 0.4309], ["O", "4e", 0.2746, 0.6387, 0.5789], ["O", "4e", 0.3643, 0.5755, 0.7387], ["O", "4e", 0.3841, 0.2465, 0.3059], ["O", "4e", 0.4014, 0.0192, 0.5853], ["O", "4e", 0.409, 0.5581, 0.3308]], "relaxed_in": "r²SCAN", "starting_structure": "a guess, made by putting other elements into another crystal's structure, and relaxing or resizing it with learned potentials"}, "values": {"refractive_index_at_long_wavelengths": 2.02, "electronic_permittivity": 4.08, "refractive_index_at_589_nm": 0.94, "refractive_index_at_589_nm_by_polarisation": {"perpendicular to the ab plane": 0.04, "along b": 1.35, "along a": 1.45}, "birefringence_at_long_wavelengths": 0.294, "birefringence_at_589_nm": 1.408, "abbe_number": null, "onset_of_direct_absorption_at_1_per_μm_eV": 1.35, "onset_above_band_gap_eV": 0.05, "onset_of_direct_absorption_at_10_per_μm_eV": 1.43, "direct_absorption_at_589_nm_per_μm": null, "efficiency_of_an_ideal_solar_cell_0.5_μm_thick_by_direct_absorption_percent": 20.5}, "ground_state": {"method": "r²SCAN", "program": "dft", "energy_above_hull_meV_per_atom": 2, "magnetic_order": "none"}, "notes_on_the_results": {"notes": ["The shift to HSE06's gap, of 0.86 eV, is probably set by d or f levels. It would then be false for the other transitions, and this spectrum far from the real one.", "Every transition is moved up by 0.86 eV, which makes the least direct gap 1.32 eV, as in HSE06. That is also its band gap, to within 0.02 eV.", "The transition across r²SCAN's least direct gap, at the zone-boundary point k = (0.5, 0, 0), is forbidden or nearly so: its Kane energy 2|p|²/m is under 0.01 eV. No transition at that point up to 3.0 eV higher has a mean Kane energy of 1 eV.", "The polarisations' onsets lie close together: their spread, from where one reaches 1 per μm to where all do, is 0.02 eV.", "Up to 8 eV, the mean ε₂, smoothed by 0.1 eV, has peaks of 6.1 at 1.6 eV, 2.6 at 6.2 eV and 2.9 at 7.8 eV.", "Light of 589 nm lies above the direct gap, so the index there is the real part of a complex one, which we haven't tested and which can change fast with the wavelength. The mean index rises by 0.4179 from 656 to 486 nm, for an Abbe number of -0.1, which doesn't count, since the crystal absorbs at or near those wavelengths.", "The mean indices, the absorption, its onsets and the efficiency are from n and k averaged over the three principal polarisations, whose permittivities are the eigenvalues of the complex tensor. The electronic permittivity is the mean of those eigenvalues in the static limit, and so needn't be the mean index squared. At 589 nm the three polarisations have indices of 0.04, 1.35 and 1.45, and coefficients 4πk/λ of 10, 0.11 and 0.22 per μm. Where the polarisations differ much, a real film or powder can be far from their mean, depending on its grains' size and orientation. For the first polarisation, ε₁ is negative, and a flat face would reflect 89% of the light, so the coefficient says how fast light dies away inside the crystal, and not how much of a beam is absorbed. No mean absorption is given at that wavelength, since at least one polarisation both absorbs and has a negative ε₁, with an ε₂ of under 0.05, so its coefficient is no fair measure of its absorption. Strong transitions at lower photon energies push at least one polarisation's ε₁ near or below zero there. Local fields and those transitions' lifetimes would move and weaken that resonance, so the values at this wavelength are only rough.", "Sunlight (AM1.5G) offers 35.9 mA/cm² above the band gap of 1.30 eV, of which a film 500 nm thick on a mirror, with no reflection at its front, absorbs 22.6. With only the radiative loss of a perfect absorber with that gap, a film's efficiency would be 20.5%. That is as uncertain as the absorption near the edge.", "At photon energies where a polarisation has a negative ε₁ and an ε₂ under 0.05, it reflects light and hardly absorbs it, so its k counts as zero in the absorption, the onsets and the efficiency.", "The shift exceeds the gap that it corrects, so the strength of the absorption near the edge is uncertain.", "Spin–orbit coupling, which is left out, narrows the least direct gap by 0.15 eV, and may move the onsets by as much.", "The remaining notes are on the crystal's structure and ground state.", "The ground state's band edges weren't searched for again with spin–orbit coupling, so its gap with that may be too wide.", "In r²SCAN, a gap as narrow as this crystal's is often half the real one, or less."], "on_the_method": {"known_error": "In our test on pyrite, in which so large a shift was set by d levels, this method put the edge of absorption over 1 eV too high."}}, "run_times": {"this_property": ["HSE06 single point with band energies (60 atoms, 8 k-points, bands at 4 k-points): 33 s on 32 vCPUs (AMD EPYC).", "r²SCAN single point with independent-particle optics (60 atoms, 48 k-points, 24-point k-mesh for the optics, 401 bands, k·p interpolation between the k-points): 89 s on 16 vCPUs (AMD EPYC).", "r²SCAN single point with independent-particle optics (60 atoms, 48 k-points, 1 k-point for the optics, 98 empty bands): 55 s on 16 vCPUs (AMD EPYC).", "Together these used 56 vCPU-minutes."]}}